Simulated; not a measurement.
{"formula": "LaAu3Si2", "space_group": "C2/m", "property": "orbital make-up of the electronic states", "method": {"name": "r²SCAN, with Löwdin's projections of the states", "program": "our DFT code", "known_error": "In our tests on 61 crystals, our DFT code and VASP agreed within 0.05 eV on a centre and 1 point on a share nine times in ten, but another choice of orbitals often changes a share by 10 to 60% of itself, and typically moves a centre by 0.1 eV, or by 0.3 for an early metal's d and 0.7 for a metal's p."}, "notes": ["Our DFT code projects the states on free atoms' orbitals, made orthogonal by Löwdin's method, and our own script averages over energy, so counts and shares are approximate.", "A shell's centre is the mean energy of the middle 80% of its filled states, over all its element's atoms, and its marks are the means around their 10% and 90% points. Its count includes its share of the bonds, so a formally empty shell has one too.", "Energies are from the Fermi level, and states are counted down to −12 eV, or −17 for La 5d and Si 3p. A shell may have gaps between its marks, so its centre is a mean and needn't be a level. Weight in a distant band can pull a mark far out, and the centre too.", "Densities of states are of both spins, and are converged to about 5%, except beside narrow peaks and in dips. Those at the Fermi level are averaged over about 0.1 eV, so beside a steep edge they take in its tail.", "The rest of the states lies in shells that aren't named, such as most elements' outer s, or in no orbital, as between the atoms. Most metals' empty p shells aren't projected on, so their neighbours' counts and shares take in part of that weight.", "The d shell of La is wide enough to take in part of the neighbours' states, so its weight in the filled states and at the Fermi level can be too high.", "The f shell of La is empty in the free atom, so its count is mixed in from other states, and its weight in the filled states and at the Fermi level depends much on the projection.", "These states are calculated without spin–orbit coupling, which would split Au 5d."], "values": {"filled_shells": {"La 5d": {"electrons_per_atom": 2.2, "centre_eV": -2.84, "lower_mark_eV": -7.7, "upper_mark_eV": -0.4}, "La 4f": {"electrons_per_atom": 0.2, "centre_eV": -2.17, "lower_mark_eV": -5.9, "upper_mark_eV": -0.2}, "Au 5d": {"electrons_per_atom": 9.6, "centre_eV": -5.12, "lower_mark_eV": -6.6, "upper_mark_eV": -3.4}, "Si 3p": {"electrons_per_atom": 3.1, "centre_eV": -3.63, "lower_mark_eV": -7.1, "upper_mark_eV": -0.6}}, "states_at_the_fermi_level_per_eV_per_atom": 0.32, "mean_states_per_eV_per_atom_in_ranges_from_the_fermi_level": {"−1.5 to 0 eV": 0.46, "−0.3 to 0 eV": 0.4, "0 to 0.3 eV": 0.25, "0 to 1.5 eV": 0.27}, "shares_at_the_fermi_level_percent": {"Si 3p": 39, "La 5d": 24, "Au 5d": 17, "La 4f": 4, "the rest": 17}, "states_at_the_fermi_level_per_eV_per_atom_of_its_element": {"La 5d": 0.46, "La 4f": 0.085, "Au 5d": 0.11, "Si 3p": 0.38}}, "structure": {"cell": {"a": 15.911, "b": 4.327, "c": 7.572, "beta": 114.7}, "sites": [["La", "4i", 0.1521, 0, 0.0735], ["Au", "4i", 0.0411, 0, 0.3584], ["Au", "4i", 0.3174, 0, 0.5903], ["Au", "4i", 0.3836, 0, 0.2758], ["Si", "4i", 0.1866, 0, 0.6823], ["Si", "4i", 0.4863, 0, 0.8348]], "relaxed_in": "r²SCAN", "starting_structure": "a calculated one from the Alexandria database"}, "ground_state": {"method": "r²SCAN", "program": "our DFT code", "energy_above_hull_meV_per_atom": 39, "magnetic_order": "none"}, "notes_on_the_results": {"notes": ["Within 1.5 eV of the Fermi level the density of states, per eV and atom and averaged over about 0.1 eV, is highest (0.54) at −0.80 eV. Within 1.5 eV of the Fermi level it is lowest (0.20) at +0.90 eV."]}, "run_times": {"this_property": ["Our DFT code, r²SCAN single point with density of states (12 atoms, 405 k-points, 2,560-point k-mesh for the density of states): 73 s on 16 vCPUs (AMD EPYC)."]}}